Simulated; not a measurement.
{"formula": "LiTa3Ir4Sb4", "space_group": "I-42m", "property": "Mössbauer parameters", "of": {"nucleus": "121Sb"}, "method": {"name": "r²SCAN", "program": "dft", "known_error": "In our tests its isomer shifts missed 16 measured ones by 0.5 mm/s on average, and its quadrupole couplings missed 83 measured ones of various elements, three of them Sb's, by 10% in the median."}, "notes": ["The parameters are for atoms at rest. Velocities are for the γ ray of 37.13 keV. The coupling is eQVzz, for the ground level's tabulated quadrupole moment Q of −543 mb (Stone, IAEA, INDC(NDS)-0833, 2021). A site's number counts its element's sites in the structure's order.", "The isomer shift is against InSb, from the density at the nucleus by a straight line that is fitted to the measured shifts of 16 sites. In our tests that line put InSb itself at +0.47 mm/s, and not at zero. How well it ranks similar crystals hasn't been tested.", "Spin–orbit coupling is left out, which can move the gradients at and beside Ta, Ir and Sb. In our tests it moved some heavy elements' by next to nothing, and Bi's in Bi₂Se₃ by over half.", "Where the asymmetry is near 1, the signs and Vzz's axis say little."], "caution": "The crystal's structure or ground state is in some doubt; see the notes after the results.", "structure": {"cell": {"a": 6.209, "c": 12.307}, "sites": [["Li", "2a", 0, 0, 0], ["Ta", "2b", 0, 0, 0.5], ["Ta", "4d", 0, 0.5, 0.25], ["Ir", "8i", 0.2335, 0.2335, 0.3684], ["Sb", "4c", 0, 0.5, 0], ["Sb", "4e", 0, 0, 0.2357]], "relaxed_in": "r²SCAN", "starting_structure": "a calculated one from the Open Quantum Materials Database"}, "values": {"sites": {"Sb1": {"isomer_shift_mm_per_s": 2.67, "quadrupole_coupling_mm_per_s": 0.09, "Vzz_1e21_V_per_m2": -0.198, "asymmetry": 0.84, "Vzz_axis": "at right angles to c"}, "Sb2": {"isomer_shift_mm_per_s": 3.0, "quadrupole_coupling_mm_per_s": 2.45, "Vzz_1e21_V_per_m2": -5.59, "asymmetry": 0.73, "Vzz_axis": "at right angles to c"}}, "mean_isomer_shift_mm_per_s": 2.83}, "ground_state": {"method": "r²SCAN", "program": "dft", "energy_above_hull_meV_per_atom": 0, "magnetic_order": "none"}, "notes_on_the_results": {"notes": ["By Löwdin's projections, Sb1's valence shell holds 1.56 s and 3.69 p electrons, of which the p orbital along the axis of Vzz holds 1.22 electrons, and the two across it 1.24 each on average; Sb2's valence shell holds 1.53 s and 3.57 p electrons, of which the p orbital along the axis of Vzz holds 1.23 electrons, and the two across it 1.17 each on average. These counts move charge from anions to cations, so they compare only between sites with like neighbours, and to about 0.03 electron. In our tests an imbalance of under 0.2 electron followed the gradient poorly. In a few test crystals an s electron was worth about −19 mm/s of shift, and a p electron +1.", "The remaining notes are on the crystal's structure and ground state.", "Without spin–orbit coupling, a narrow gap in r²SCAN of a compound of Sb, Te, Hg or Tl can be too wide as well as too narrow."]}, "run_times": {"this_property": ["r²SCAN single point with electric field gradients (12 atoms, 144 k-points): 20 s on 4 vCPUs (AMD EPYC).", "r²SCAN single point (12 atoms, 144 k-points): 34 s on 4 vCPUs (Intel Xeon).", "Together these used 3.6 vCPU-minutes."]}}